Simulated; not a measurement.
{"formula": "SiC", "space_group": "F-43m", "property": "the optical frequencies, with the atoms that move in each", "method": {"name": "lattice dynamics at Γ, starting from the crystal as relaxed in r²SCAN+D4", "program": "our DFT code", "run_in": "r²SCAN+D4", "as_run": ["Our DFT code calculated the vibrations at Γ from displacements in r²SCAN+D4, for the relaxed crystal."], "in_general": "The harmonic frequencies at the zone centre of the primitive cell are calculated in the ground state's own method and magnetic order, for a metal or an insulator. They leave out the longitudinal shift, anharmonicity and the rest of the zone, so they can't show that a crystal is stable. Against 15 or more crystals' measurements, r²SCAN's and HSE06's highest frequency was typically 2 or 3% off, more if soft. Our DFT code gives the force constants, or VASP the forces on displaced atoms, from which our own scripts take them. The scripts impose the crystal's symmetry and the acoustic sum rule, and find the modes."}, "notes": ["Our DFT code calculated the vibrations at Γ from displacements in r²SCAN+D4, for the relaxed crystal."], "structure": {"cell": {"a": 4.347}, "sites": [["Si", "4a", 0, 0, 0], ["C", "4c", 0.25, 0.25, 0.25]], "relaxed_in": "r²SCAN+D4", "starting_structure": "a measured one from the Crystallography Open Database"}, "values": {"lowest_optical_vibration_at_Γ_in_cm⁻¹": 805, "highest_vibration_at_Γ_without_the_longitudinal_shift_in_cm⁻¹": 805}, "notes_on_the_results": {"notes": ["Optical vibrations at Γ in cm⁻¹: 805 (×3). Its kinetic energy is 70% C and 30% Si. In a polar crystal these are the transverse frequencies.", "Each element's frequency in cm⁻¹, if one of its atoms moved in every primitive cell, all in step, with the other atoms held, as a root mean square over sites and directions: Si 440 and C 673. That leaves out the forces between an atom and its own copies, the nearest 3.1 Å away, so an atom that moved alone could be far faster. The root mean square of all the frequencies at Γ, with the three acoustic ones as zero, is 569 cm⁻¹."]}, "run_times": {"this_calculation": ["Our DFT code, r²SCAN+D4 finite-difference Γ-point phonons with their ground state (2 atoms, 432 k-points): 4 s on 4 vCPUs (Intel Xeon)."]}}